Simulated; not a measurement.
{"formula": "BaAu2GeSe2S2", "space_group": "C2", "property": "electronic permittivity and Born charges", "method": {"name": "HSE06 perturbation theory, with the ions held, on the structure from r²SCAN+rVV10", "program": "dft", "known_error": "In our tests of HSE06 on 19 crystals without moments, the electronic permittivity was typically 2% from the measured one, and at worst 35% too low."}, "notes": ["The indices and the reflectance, at normal incidence, hold well below the gap and above the vibrations, and the polarisability is by Clausius and Mossotti's relation. A single permittivity is a mean over directions, and the single index and the reflectance follow from the mean electronic permittivity. The principal indices are listed lowest first, and the birefringence is their spread.", "Tensors have x along a and y in the plane of a and b, and a Born tensor is that of the atom at its site's listed position, with a row for each direction of the field. An element's sites are numbered in the structure's order.", "The structure's stability wasn't tested in HSE06.", "The values leave out spin–orbit coupling."], "caution": "Some of these results are doubtful; see the notes after them.", "structure": {"cell": {"a": 10.112, "b": 8.171, "c": 6.518, "beta": 129.05}, "sites": [["Ba", "2a", 0, 0, 0], ["Au", "2b", 0, 0.325, 0.5], ["Au", "2b", 0, 0.6818, 0.5], ["Ge", "2a", 0, 0.4899, 0], ["Se", "4c", 0.1812, 0.6623, 0.3743], ["S", "4c", 0.164, 0.3319, 0.96]], "relaxed_in": "r²SCAN+rVV10", "starting_structure": "a calculated one from the Open Quantum Materials Database"}, "values": {"electronic_permittivity": 6.31, "refractive_index": 2.51, "principal_refractive_indices": [2.39, 2.484, 2.652], "birefringence": 0.262, "reflectance_below_the_gap": 0.185, "electronic_polarisability_Å3_per_formula_unit": 31.9, "electronic_permittivity_tensor": [[6.65, 0, -0.43], [0, 5.71, 0], [-0.43, 0, 6.56]], "born_charges_e": [{"site": "Ba", "mean": 2.91, "tensor": [[2.66, 0, 0.43], [0, 3.41, 0], [0.38, 0, 2.66]]}, {"site": "Au1", "mean": 0.54, "tensor": [[0.63, 0, 0.06], [0, 0.13, 0], [-0.07, 0, 0.87]]}, {"site": "Au2", "mean": 0.42, "tensor": [[0.86, 0, -0.1], [0, -0.02, 0], [-0.08, 0, 0.43]]}, {"site": "Ge", "mean": 2.66, "tensor": [[2.29, 0, -0.64], [0, 2.77, 0], [-0.82, 0, 2.91]]}, {"site": "Se", "mean": -1.48, "tensor": [[-1.12, 0.1, 0.14], [-0.11, -1.39, 0.07], [-0.02, -0.17, -1.93]]}, {"site": "S", "mean": -1.79, "tensor": [[-2.1, 0.41, -0.01], [0.16, -1.75, 0.2], [0.31, -0.04, -1.51]]}]}, "ground_state": {"method": "r²SCAN+rVV10", "program": "dft", "energy_above_hull_meV_per_atom": 30, "magnetic_order": "none"}, "notes_on_the_results": {"notes": ["Where the gap without exact exchange is narrow or closed, as it is here, HSE06's electronic permittivity can be far off.", "The remaining notes are on the crystal's structure and ground state.", "At its size, the gap in r²SCAN+rVV10 is typically 20 to 40% too narrow, by our tests, and can be under half the real one."]}, "run_times": {"this_property": ["HSE06 single point (8 atoms, 48 k-points): 37 s on 16 vCPUs (Intel Xeon).", "HSE06 DFPT permittivity and Born charges with their ground state (8 atoms, 48 k-points, 4×4×4 k-mesh for the field's response in a reduced basis, 8×8×8 k-mesh for the sum of the electric susceptibility, 2×2×2 k-mesh for the exact exchange in that response): 22 min on 32 vCPUs (Intel Xeon).", "Together these used 12 vCPU-hours."]}}